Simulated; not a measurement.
{"material": "amorphous SiO₂/largely crystalline HfO₂ with an oxide layer of 75% Mo and 25% V", "family": "dipole layers between amorphous silica and largely crystalline hafnia", "design": {"dopant": "V", "codopant": "Mo", "share": 75}, "added_cations_1e14_per_cm2": {"Mo": 5.44, "V": 1.81}, "method": "Learned potentials made this structure. NEP89 quenched the two films, and PET-MAD relaxed them, and then, with every mass set to 25 u, melted the middle of the stack at 5000 K, held it at 3200 K for 4.5 ps, cooled it to 1400 K in 9 ps and then to 100 K, and relaxed it. r²SCAN at 500 eV (PAW, Γ point, dipole correction) then relaxed it for up to 12 steps, towards 0.12 eV/Å. Atoms tagged 0 stayed where the potentials put them, and those tagged 2 moved as one body. The undoped stacks' and crystalline oxides' values were calculated beforehand in the DFT code, with the same PAW files. A threshold shift is the vacuum step of a blank, which is the same stack with a layer of HfO₂, less this stack's.", "check_against_measurements": "This method missed its check: for six elements, differences between mean shifts were 0.32 V off, where 0.25 was allowed and predicting no change gives 0.44. That supports a large change's direction, and not its size. The other quantities are unchecked. No measured shift was compared for Mo. No measured shift was compared for V.", "limits": "There is no silicon channel, gate metal or fixed charge, and the layer was put at the interface by hand. The potentials have no explicit long-range electrostatics. PET-MAD's energies favour large dipoles more than r²SCAN's do, so it probably exaggerates differences between layers. The slab's free faces can set its gap. The melt's height is fixed by an assumed volume for each oxide, which the added thickness mostly repeats.", "note": "This is one small glass. Its step scatters from glass to glass by 0.6 to 1.2 V, depending on the layer, so only the mean of many is a prediction. A state's shares are as the DFT code divides it among the atoms, and another division would give other shares.", "zero_of_the_shifts": "The blank only adds HfO₂ to HfO₂, which should shift nothing, yet its vacuum step lies 0.26 ± 0.05 V from that of the stack with no layer, for an unknown cause. So the zero of these shifts is unsure by about that much, and those from the blank were mostly more negative than the measured ones. This layer's mean shift is negative from the blank and positive from the stack with no layer, so the calculation doesn't show which way it moves a threshold.", "threshold_shift_of_all_cells_V": {"mean": -0.216, "standard_error": 0.086, "cells": 121, "mean_from_the_stack_with_no_layer": 0.033}, "r2SCAN": {"vacuum_step_hafnia_less_silica_eV": -0.615, "slab_gap_eV": 1.796, "highest_filled_state_shares": {"O": 0.95, "Si": 0.0, "Hf": 0.04, "Mo": 0.0, "V": 0.0}, "lowest_empty_state_shares": {"O": 0.29, "Si": 0.02, "Hf": 0.0, "Mo": 0.03, "V": 0.66}, "threshold_shift_V": -0.808, "largest_force_left_eV_per_angstrom": 0.118, "dopants": {"Mo": {"effective_coordination_number": 4.04, "oxygen_bond_angstrom": 1.788, "share_of_its_oxygens_on_Si": 0.08, "share_of_its_oxygens_on_Hf": 0.76}, "V": {"effective_coordination_number": 3.88, "oxygen_bond_angstrom": 1.713, "share_of_its_oxygens_on_Si": 0.5, "share_of_its_oxygens_on_Hf": 0.38}}, "Si_O_Si_bridges": 44, "oxygens_on_one_Si": 8, "O_O_bonds": 0}, "structure_from_the_learned_potentials": {"cell_angstrom": [10.5, 10.5, 31.0], "elements": "O O Si O O O O O O Si Si O Si Si Si O O O Si O O O Si O O O Si Si O O Si O O O Si O Si O O Si O O O O O Si O Si O Si Si O O Si Si Si O O O O O Si O O O O Si Si O O O O Hf Hf O Hf O O Hf O Hf O O Hf Hf O Hf O Hf O O O O O O Hf O O O O O Hf O Hf O O Hf Hf O O Hf O O O O O O O O O Hf O O O O Hf O O Hf Hf Hf O O Hf O Hf Hf O O O O O Hf O O O O Mo O Mo V O Mo O O O Mo O O Mo O O O O O O O O O Mo O O V O O", "tags": "1000010001111101010001000001111010010001110111011001110010010001001010101112121211112221212222111111221111212121222121221211221211112222222211221111111111111111111111111111111", "positions_angstrom": [[5.425, 4.519, 10.407], [2.27, 1.735, 8.586], [4.449, 5.534, 6.389], [8.019, 7.15, 5.396], [8.524, 3.012, 6.621], [9.841, 5.307, 10.521], [5.318, 6.712, 5.648], [0.569, 9.319, 8.836], [6.514, 10.289, 7.886], [2.885, 0.766, 9.734], [1.771, 7.936, 11.85], [5.625, 8.644, 9.748], [0.505, 2.974, 12.872], [0.742, 0.256, 12.036], [6.81, 8.898, 8.704], [7.849, 4.83, 15.125], [5.598, 1.404, 6.023], [8.318, 9.042, 9.333], [6.651, 0.181, 6.288], [6.735, 7.722, 7.594], [9.37, 0.597, 8.04], [1.764, 0.616, 10.867], [8.494, 4.187, 7.733], [1.124, 5.967, 8.512], [9.398, 8.479, 7.087], [2.342, 7.92, 7.365], [1.857, 1.486, 6.998], [9.622, 3.705, 10.373], [4.27, 1.174, 10.437], [1.987, 6.723, 12.926], [6.582, 5.753, 14.559], [7.057, 4.287, 8.434], [3.944, 4.918, 12.532], [2.818, 5.676, 6.295], [5.484, 4.293, 8.778], [1.65, 4.04, 13.236], [4.62, 2.615, 6.521], [8.17, 0.663, 5.852], [8.886, 5.684, 7.317], [4.77, 8.292, 11.072], [1.162, 9.273, 12.55], [5.407, 6.92, 11.591], [1.88, 10.378, 6.767], [3.159, 8.095, 11.015], [0.293, 2.992, 11.236], [0.77, 5.983, 10.089], [4.791, 5.529, 7.984], [2.383, 5.215, 12.411], [4.932, 9.569, 12.04], [1.972, 9.331, 8.0], [1.638, 6.504, 7.045], [8.086, 1.528, 13.309], [0.852, 1.404, 13.191], [5.334, 5.327, 11.838], [9.27, 1.555, 6.717], [6.573, 7.714, 5.974], [0.687, 7.456, 10.74], [0.367, 1.914, 6.44], [4.869, 4.063, 5.789], [6.727, 0.694, 11.153], [4.868, 2.918, 8.123], [9.285, 6.987, 6.435], [3.149, 9.836, 8.992], [7.932, 9.407, 16.616], [9.59, 3.572, 8.761], [6.321, 9.27, 5.502], [5.148, 0.638, 11.7], [9.541, 9.507, 8.343], [8.288, 2.929, 10.947], [3.066, 2.214, 6.201], [1.972, 5.173, 10.83], [0.346, 6.641, 6.043], [4.774, 4.774, 21.212], [10.076, 1.747, 20.228], [10.169, 0.711, 21.947], [3.127, 0.767, 24.067], [10.215, 8.496, 21.906], [8.376, 9.858, 23.588], [4.572, 9.344, 21.599], [6.625, 7.454, 25.601], [9.419, 9.726, 18.07], [1.103, 3.992, 16.597], [10.192, 5.78, 22.018], [8.273, 8.855, 21.619], [10.126, 6.014, 24.078], [3.122, 4.64, 25.552], [8.38, 3.35, 25.174], [2.947, 3.486, 21.167], [4.878, 8.601, 25.172], [5.297, 2.694, 20.56], [1.378, 7.13, 23.786], [4.875, 1.885, 23.781], [4.877, 7.133, 23.783], [3.124, 9.891, 25.535], [2.822, 8.552, 21.027], [8.535, 4.931, 21.285], [3.184, 0.514, 22.001], [6.258, 8.4, 21.684], [7.122, 7.326, 14.55], [9.285, 7.547, 18.154], [10.125, 7.453, 25.601], [3.126, 6.014, 24.078], [0.752, 8.97, 19.335], [1.448, 4.922, 21.421], [1.639, 7.336, 17.357], [3.237, 5.881, 21.957], [6.626, 6.017, 24.075], [3.239, 1.725, 20.277], [10.13, 2.2, 25.594], [5.41, 8.231, 16.534], [8.376, 8.604, 25.173], [6.758, 0.813, 18.8], [8.381, 4.609, 23.595], [1.38, 1.884, 23.776], [1.372, 9.856, 23.588], [6.629, 0.484, 21.844], [6.629, 9.896, 25.544], [1.615, 6.195, 19.806], [4.882, 9.857, 23.589], [10.131, 4.642, 25.552], [1.154, 9.702, 21.457], [3.126, 2.197, 25.601], [1.437, 0.932, 20.117], [3.035, 10.408, 15.025], [4.872, 4.606, 23.595], [4.876, 3.35, 25.176], [0.029, 3.625, 20.682], [6.627, 4.643, 25.546], [4.841, 1.233, 14.999], [5.107, 9.603, 18.152], [5.03, 6.266, 17.523], [3.084, 2.65, 18.494], [8.375, 7.133, 23.784], [10.128, 0.765, 24.068], [6.626, 2.203, 25.597], [1.377, 8.6, 25.172], [6.626, 0.768, 24.069], [3.129, 7.45, 25.604], [10.126, 9.894, 25.543], [8.378, 1.884, 23.781], [5.098, 5.41, 19.413], [3.954, 7.75, 18.659], [1.379, 3.349, 25.174], [1.377, 4.605, 23.593], [4.672, 0.084, 19.96], [4.868, 1.487, 12.999], [6.179, 9.987, 14.585], [7.88, 6.773, 18.833], [1.615, 1.536, 16.72], [8.197, 3.059, 14.823], [6.751, 8.763, 15.527], [8.638, 9.891, 19.985], [2.061, 7.707, 18.934], [6.617, 5.26, 21.9], [0.364, 9.621, 16.5], [8.325, 5.007, 19.323], [6.662, 1.521, 20.368], [5.319, 5.666, 15.517], [5.088, 0.496, 16.842], [1.98, 10.395, 16.461], [9.766, 1.109, 18.397], [8.083, 2.588, 20.672], [9.027, 2.484, 16.141], [6.536, 2.418, 15.093], [2.948, 9.829, 17.886], [3.437, 5.086, 17.231], [6.604, 8.13, 18.876], [9.672, 0.325, 11.472], [6.437, 5.115, 13.026], [2.682, 3.497, 16.909], [3.625, 2.78, 15.516], [7.024, 6.004, 17.438], [8.227, 1.328, 11.701], [9.657, 3.429, 13.618], [8.244, 6.971, 20.74]]}, "structure_after_r2SCAN": {"cell_angstrom": [10.5, 10.5, 31.0], "elements": "O O Si O O O O O O Si Si O Si Si Si O O O Si O O O Si O O O Si Si O O Si O O O Si O Si O O Si O O O O O Si O Si O Si Si O O Si Si Si O O O O O Si O O O O Si Si O O O O Hf Hf O Hf O O Hf O Hf O O Hf Hf O Hf O Hf O O O O O O Hf O O O O O Hf O Hf O O Hf Hf O O Hf O O O O O O O O O Hf O O O O Hf O O Hf Hf Hf O O Hf O Hf Hf O O O O O Hf O O O O Mo O Mo V O Mo O O O Mo O O Mo O O O O O O O O O Mo O O V O O", "tags": "1000010001111101010001000001111010010001110111011001110010010001001010101112121211112221212222111111221111212121222121221211221211112222222211221111111111111111111111111111111", "positions_angstrom": [[5.43, 4.521, 10.393], [2.27, 1.735, 8.586], [4.449, 5.534, 6.389], [8.019, 7.15, 5.396], [8.524, 3.012, 6.621], [9.917, 5.28, 10.547], [5.318, 6.712, 5.648], [0.569, 9.319, 8.836], [6.514, 10.289, 7.886], [2.931, 0.773, 9.72], [1.814, 7.919, 11.871], [5.62, 8.643, 9.731], [0.619, 2.95, 12.796], [0.815, 0.23, 12.031], [6.81, 8.898, 8.704], [8.072, 4.851, 14.979], [5.598, 1.404, 6.023], [8.318, 9.04, 9.33], [6.651, 0.181, 6.288], [6.735, 7.722, 7.594], [9.37, 0.597, 8.04], [1.85, 0.598, 10.882], [8.494, 4.187, 7.733], [1.124, 5.967, 8.512], [9.398, 8.479, 7.087], [2.342, 7.92, 7.365], [1.857, 1.486, 6.998], [9.698, 3.684, 10.367], [4.339, 1.179, 10.388], [2.026, 6.701, 12.938], [6.798, 5.752, 14.419], [7.057, 4.287, 8.434], [4.034, 4.96, 12.548], [2.818, 5.676, 6.295], [5.484, 4.293, 8.778], [1.765, 3.998, 13.189], [4.62, 2.615, 6.521], [8.17, 0.663, 5.852], [8.886, 5.684, 7.317], [4.806, 8.296, 11.08], [1.21, 9.255, 12.57], [5.477, 6.937, 11.586], [1.88, 10.378, 6.767], [3.202, 8.082, 11.043], [0.414, 2.961, 11.156], [0.83, 5.978, 10.101], [4.791, 5.529, 7.984], [2.471, 5.216, 12.406], [4.972, 9.595, 12.014], [1.972, 9.331, 8.0], [1.638, 6.504, 7.045], [8.185, 1.49, 13.278], [0.931, 1.389, 13.168], [5.409, 5.34, 11.815], [9.27, 1.555, 6.717], [6.573, 7.714, 5.974], [0.738, 7.451, 10.749], [0.367, 1.914, 6.44], [4.869, 4.063, 5.789], [6.827, 0.642, 11.072], [4.868, 2.918, 8.123], [9.285, 6.987, 6.435], [3.149, 9.836, 8.992], [8.245, 9.318, 16.429], [9.59, 3.572, 8.761], [6.321, 9.27, 5.502], [5.25, 0.644, 11.63], [9.541, 9.507, 8.343], [8.383, 2.896, 10.962], [3.066, 2.214, 6.201], [2.061, 5.194, 10.82], [0.346, 6.641, 6.043], [5.078, 4.609, 21.079], [10.384, 1.575, 20.075], [10.47, 0.534, 21.794], [3.44, 0.589, 23.916], [10.555, 8.313, 21.764], [8.69, 9.681, 23.437], [4.903, 9.189, 21.449], [6.939, 7.276, 25.45], [9.732, 9.56, 17.918], [1.368, 3.936, 16.521], [10.51, 5.604, 21.862], [8.627, 8.67, 21.472], [10.44, 5.837, 23.927], [3.436, 4.463, 25.401], [8.694, 3.172, 25.023], [3.26, 3.307, 21.063], [5.192, 8.424, 25.021], [5.606, 2.554, 20.348], [1.692, 6.953, 23.635], [5.189, 1.708, 23.63], [5.191, 6.955, 23.632], [3.438, 9.713, 25.384], [3.146, 8.402, 20.845], [8.849, 4.779, 21.114], [3.486, 0.342, 21.852], [6.588, 8.257, 21.521], [7.361, 7.309, 14.35], [9.584, 7.374, 17.943], [10.439, 7.275, 25.45], [3.44, 5.836, 23.927], [1.059, 8.8, 19.192], [1.757, 4.754, 21.275], [2.017, 7.213, 17.208], [3.542, 5.715, 21.809], [6.939, 5.839, 23.924], [3.53, 1.569, 20.149], [10.444, 2.022, 25.444], [5.733, 8.178, 16.371], [8.69, 8.427, 25.022], [7.093, 0.57, 18.659], [8.695, 4.431, 23.444], [1.694, 1.707, 23.625], [1.686, 9.678, 23.437], [6.902, 0.353, 21.692], [6.942, 9.719, 25.393], [1.951, 6.037, 19.645], [5.196, 9.68, 23.438], [10.445, 4.465, 25.401], [1.477, 9.542, 21.312], [3.44, 2.019, 25.45], [1.742, 0.76, 19.972], [3.314, 10.339, 14.899], [5.186, 4.429, 23.444], [5.19, 3.172, 25.025], [0.343, 3.445, 20.532], [6.941, 4.466, 25.395], [5.092, 1.181, 14.906], [5.433, 9.506, 18.016], [5.328, 6.169, 17.421], [3.324, 2.536, 18.394], [8.689, 6.956, 23.633], [10.442, 0.588, 23.917], [6.94, 2.025, 25.446], [1.69, 8.422, 25.022], [6.94, 0.59, 23.918], [3.443, 7.273, 25.453], [10.44, 9.717, 25.392], [8.692, 1.707, 23.63], [5.378, 5.291, 19.297], [4.292, 7.671, 18.524], [1.693, 3.171, 25.023], [1.69, 4.427, 23.442], [4.997, -0.037, 19.826], [5.071, 1.536, 12.912], [6.455, 9.987, 14.429], [8.197, 6.597, 18.66], [1.884, 1.435, 16.612], [8.369, 3.063, 14.76], [7.032, 8.736, 15.351], [8.986, 9.708, 19.845], [2.387, 7.565, 18.806], [6.933, 5.084, 21.743], [0.679, 9.486, 16.359], [8.657, 4.833, 19.154], [6.947, 1.353, 20.2], [5.545, 5.672, 15.383], [5.372, 0.417, 16.722], [2.273, 10.297, 16.344], [10.082, 0.936, 18.236], [8.373, 2.4, 20.487], [9.241, 2.509, 16.058], [6.711, 2.46, 15.072], [3.255, 9.742, 17.758], [3.774, 4.936, 17.133], [6.916, 7.953, 18.696], [9.758, 0.298, 11.433], [6.588, 5.09, 12.908], [2.933, 3.39, 16.818], [3.846, 2.693, 15.396], [7.291, 5.8, 17.308], [8.31, 1.284, 11.67], [9.751, 3.428, 13.473], [8.575, 6.806, 20.565]]}, "run_times": ["melt and quench of 2 cells with the learned potential PET-MAD, 64 runs (175 atoms): 3,344 to 6,126 s each on 4 vCPUs (AMD EPYC, Intel Xeon).", "r²SCAN relaxation, 128 runs (175 atoms): 108 to 1,922 s each on 16 vCPUs (AMD EPYC, Intel Xeon).", "HSE06 single point, 3 runs (175 atoms): 608 to 1,364 s each on 16 vCPUs (AMD EPYC, Intel Xeon)."]}